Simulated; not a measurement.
{"formula": "Hf2Ni2InSb", "space_group": "Pm", "property": "orbital make-up of the electronic states", "method": {"name": "r²SCAN, with Löwdin's projections of the states", "program": "our DFT code", "known_error": "In our tests on 61 crystals, our DFT code and VASP agreed within 0.05 eV on a centre and 1 point on a share nine times in ten, but another choice of orbitals often changes a share by 10 to 60% of itself, and typically moves a centre by 0.1 eV, or by 0.3 for an early metal's d and 0.7 for a metal's p."}, "notes": ["Our DFT code projects the states on free atoms' orbitals, made orthogonal by Löwdin's method, and our own script averages over energy, so counts and shares are approximate.", "A shell's centre is the mean energy of the middle 80% of its filled states, over all its element's atoms, and its marks are the means around their 10% and 90% points. Its count includes its share of the bonds, so a formally empty shell has one too.", "Energies are from the valence-band top, and states are counted down to −12 eV, or −17 for Hf 5d, In 5s, In 5p, Sb 5s and Sb 5p. A shell may have gaps between its marks, so its centre is a mean and needn't be a level. Weight in a distant band can pull a mark far out, and the centre too.", "The shares of the highest filled and the lowest empty state are means over any states that are degenerate with them. Those within 0.3 eV can differ, since a flatter band nearby can outweigh that state.", "The rest of the states lies in shells that aren't named, such as most elements' outer s, or in no orbital, as between the atoms. Most metals' empty p shells aren't projected on, so their neighbours' counts and shares take in part of that weight.", "These states are calculated without spin–orbit coupling, which would split Hf 5d, In 5p and Sb 5p.", "The remaining notes are on the crystal's structure and ground state.", "In an intermetallic compound, boride, carbide or silicide of a transition metal, the gap in r²SCAN can be too wide as well as too narrow."], "caution": "The crystal's structure or ground state is in some doubt; see the notes after the results.", "structure": {"cell": {"a": 10.521, "b": 4.301, "c": 10.521, "beta": 109.49}, "sites": [["Hf", "1a", 0, 0, 0], ["Hf", "1a", 0.2446, 0, 0.7415], ["Hf", "1a", 0.491, 0, 0.5072], ["Hf", "1a", 0.7457, 0, 0.2526], ["Hf", "1b", 0.1227, 0.5, 0.3796], ["Hf", "1b", 0.366, 0.5, 0.1286], ["Hf", "1b", 0.625, 0.5, 0.871], ["Hf", "1b", 0.8679, 0.5, 0.6229], ["Ni", "1a", 0.2465, 0, 0.9958], ["Ni", "1a", 0.4987, 0, 0.757], ["Ni", "1a", 0.7373, 0, 0.4931], ["Ni", "1a", 0.9879, 0, 0.2439], ["Ni", "1b", 0.1187, 0.5, 0.627], ["Ni", "1b", 0.3724, 0.5, 0.3759], ["Ni", "1b", 0.6206, 0.5, 0.1267], ["Ni", "1b", 0.8796, 0.5, 0.8807], ["In", "1a", 0.2443, 0, 0.2522], ["In", "1a", 0.7492, 0, 0.7504], ["In", "1a", 0.9925, 0, 0.4992], ["In", "1b", 0.3716, 0.5, 0.6286], ["Sb", "1a", 0.4949, 0, 0.9987], ["Sb", "1b", 0.1225, 0.5, 0.871], ["Sb", "1b", 0.6156, 0.5, 0.3763], ["Sb", "1b", 0.8718, 0.5, 0.1249]], "relaxed_in": "r²SCAN", "starting_structure": "a calculated one from the Open Quantum Materials Database"}, "values": {"filled_shells": {"Hf 5d": {"electrons_per_atom": 3.1, "centre_eV": -2.32, "lower_mark_eV": -6.1, "upper_mark_eV": -0.4}, "Ni 3d": {"electrons_per_atom": 8.8, "centre_eV": -2.31, "lower_mark_eV": -3.4, "upper_mark_eV": -1.4}, "In 5s": {"electrons_per_atom": 1.1, "centre_eV": -6.03, "lower_mark_eV": -7.5, "upper_mark_eV": -3.0}, "In 5p": {"electrons_per_atom": 2.6, "centre_eV": -2.17, "lower_mark_eV": -5.3, "upper_mark_eV": -0.4}, "Sb 5s": {"electrons_per_atom": 1.5, "centre_eV": -10.55, "lower_mark_eV": -11.3, "upper_mark_eV": -6.9}, "Sb 5p": {"electrons_per_atom": 3.7, "centre_eV": -3.97, "lower_mark_eV": -5.9, "upper_mark_eV": -1.3}}, "shares_within_0.3_eV_of_the_valence_band_top_percent": {"Hf 5d": 65, "In 5p": 19, "Ni 3d": 9, "Sb 5p": 1, "the rest": 6}, "shares_within_0.3_eV_of_the_conduction_band_bottom_percent": {"Hf 5d": 44, "Ni 3d": 35, "In 5p": 8, "Sb 5p": 8, "the rest": 4}, "shares_of_the_highest_filled_state_percent": {"Hf 5d": 75, "In 5p": 16, "Ni 3d": 3, "the rest": 6}, "shares_of_the_lowest_empty_state_percent": {"Hf 5d": 44, "Ni 3d": 39, "Sb 5p": 8, "In 5p": 5, "the rest": 3}}, "ground_state": {"method": "r²SCAN", "program": "our DFT code", "energy_above_hull_meV_per_atom": 20, "magnetic_order": "none"}, "notes_on_the_results": {"notes": ["The remaining notes are on the crystal's structure and ground state.", "The crystal lies 20 meV per atom above another structure of this formula, one from OQMD in space group I-42d.", "The ground state's band edges weren't searched for again with spin–orbit coupling, so its gap with that may be too wide."]}, "run_times": {"this_property": ["Our DFT code, r²SCAN single point with density of states (24 atoms, 63 k-points, 468-point k-mesh for the density of states): 9.0 min on 16 vCPUs (Intel Xeon)."]}}